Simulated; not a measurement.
{"formula": "ZrFeAs2", "space_group": "P4/nmm", "property": "magnetic moments under pressure", "method": {"name": "r²SCAN, from cells of slightly less and more volume with the shape and atoms relaxed, at 0 K", "program": "dft", "known_error": "In our tests of r²SCAN on three strongly magnetic metals, the net moment's fall with pressure was within 12% of the measured one in two of them, but three times too small in YFe₂, and in 29 crystals whose d ln m/d ln V was 1 or more, another meta-GGA found no magnetic order in half, and typically differed by a factor of two in the rest."}, "notes": ["The remaining notes are on the crystal's structure and ground state.", "r²SCAN puts the magnetic metals Cr, Fe and Co too low in energy beside many of their compounds, so one that has been made can seem unstable, most of all where that element is among its competing phases.", "In square sheets of Fe in tetrahedra, r²SCAN gives moments that are too large, and often a gap. Real crystals with such sheets are mostly metals, with smaller moments or, as in FeSe and LiFeAs, no magnetic order.", "r²SCAN can give a metal moments that are too large, or that the real one lacks, and can choose the wrong order."], "structure": {"origin_choice": 2, "cell": {"a": 3.743, "c": 9.641}, "sites": [["Zr", "2c", 0.25, 0.25, 0.2778], ["Fe", "2a", 0.75, 0.25, 0], ["As", "2b", 0.75, 0.25, 0.5], ["As", "2c", 0.25, 0.25, 0.824]], "relaxed_in": "r²SCAN", "starting_structure": "a calculated one from the Alexandria database"}, "values": {"log_moment_slope_with_log_volume": 0.59, "hydrostatic_bulk_modulus_GPa": 124}, "ground_state": {"method": "r²SCAN", "program": "dft", "energy_above_hull_meV_per_atom": 35, "magnetic_order": "antiferromagnetic"}, "notes_on_the_results": {"notes": ["With 2% less and more volume (steps of 0.02 in ln V), and the shape and atoms relaxed, in the same magnetic order, the pressure changes by +2.59 and −2.37 GPa, which is a bulk modulus of 124 GPa. Each 1% of volume changes a by 0.30% and c by 0.41%.", "The integral of the spin density's size, which is 0.80 μB per atom, changes by −1.20% when squeezed and by +1.17% when stretched, so d ln m/d ln V is 0.59."]}, "run_times": {"this_property": ["r²SCAN relaxation in a fixed cell, 5 runs (16 atoms, 507 k-points, spin-polarised): from 17 s (1 step) to 44 s (4 steps) on 16 vCPUs (AMD EPYC), summing to 2.7 min."]}}